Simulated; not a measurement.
{"step": "Ni(cyclo[C(CHCH3)CHCHCHCH])(EtCp)* → Ni(EtCp)* + cyclo[C(CHCH3)CHCHCHCH]*", "abbreviations": {"EtCp": "ethylcyclopentadienyl, C7H9"}, "face": "NiSi(111)", "about": "Part of a network of reactions for the thermal atomic layer deposition of NiSi on itself. The slab was cut from the crystal at rev-vdW-DF2's lattice (a = 5.156, b = 3.364, c = 5.600 Å), and is 8.2 Å thick, with its lowest 57% of atoms held and Ni and Si outermost. In rev-vdW-DF2 it had the lowest surface energy, by only 1 to 3%, of 39 endings of 9 low-index faces that aren't polar, each in its smallest cell, at chemical potentials midway between those of the film's equilibria with its two neighbouring solids. In rev-vdW-DF2's tests of this slab with Cl, CO and an adatom, a finer k-mesh than the energies' moved an energy of adsorption by up to 0.01 eV (0.8%), a wider cell (where the site was the same) by 0.009 eV (0.7%), and more held layers by 0.03 eV (2.3%), where the percentages are of those energies' mean size.", "method": "Plane-wave PAW DFT in our DFT code. rev-vdW-DF2 made the structures and vibrations, from starts that learned potentials proposed, and r²SCAN+rVV10, optB88-vdW and RPBE are single points on those structures. optB88-vdW is close kin to rev-vdW-DF2, so their agreement shows little, and RPBE has no dispersion, so it binds large fragments too weakly. A star marks what is adsorbed. Each fragment is alone in its cell on a clean face, where a film that grows is crowded and rough. Energies are electronic, with no zero-point energy unless they say so. The slab is Ni56Si64, with its lowest 68 atoms held, in a cell of 1.54 nm² by 25 Å, with a dipole correction. Its k-mesh is 2×2 shifted for structures and 3×3 shifted for energies, which are extrapolated from a Gaussian smearing of 0.2 eV. Each energy had a search for lower electronic states. rev-vdW-DF2's also tested for a magnet, and the other methods have spin only where it found one. Wavenumbers are with the slab held still, so by the reduced mass the stretch of a bond to one of its atoms is too low, by up to about half where that atom is much the lighter. Reactants and products are each at their lowest found, and apart, from runs that aren't among those timed here. Atoms count as bonded within 1.22 times the sum of their covalent radii plus 0.1 Å, and hollows of different stacking aren't told apart.", "search": "The learned potential PET-MAD began 32 scans, and refined the lowest, which it also tried at 24 other places. Another learned potential climbed from 32 copies of the lowest tops. A second search began from a low pose of Ni(cyclo[C(CHCH3)CHCHCHCH])(EtCp)* that DFT had relaxed. DFT tried 3 of the lowest paths, and a lower one may exist. Moves between sites and conformers are taken to be faster than the step. One calculator jumped between all these structures, which is the likely cause of any warning on its trajectory's energy.", "known_errors": ["Against 15 barriers of small molecules on Ru, Rh, Ir and NiAl, derived from measurements (three are those of functionals that match molecular beams, one of them RPBE), the mean absolute error was 0.41 eV (46% of the mean size) in rev-vdW-DF2, 0.50 (55%) in r²SCAN+rVV10, 0.35 (39%) in optB88-vdW and 0.16 (18%) in RPBE. On average rev-vdW-DF2 put the 7 from the gas 0.56 eV (77%) too low, the 5 splittings on the surface 0.29 eV (31%) too low and the 3 recombinations 0.28 eV (22%) too high. In rev-vdW-DF2, 29 differences between them of over 0.2 eV (0.87 on average) were 58% off, and 86% had the right sign. So rev-vdW-DF2 missed our pass mark (0.2 eV and 25%, with differences under 50% off and 85% right in sign). RPBE met it. Trends between faces are barely tested. No measured case had a halogen, a precursor or a large ligand, or was on Mo or a silicide.", "In all 26 whole reactions that were checked against tabulated enthalpies (of metal halides, carbonyls and RuO₄), all four methods put the way from the gaseous precursor to the film too far uphill, by a mean 1.6 to 1.9 eV a molecule (47% to 57% of the mean size). Their spread doesn't show this error, and how it's shared among the steps is unknown.", "A random 162 steps were searched again on PET-MAD alone, about three times as hard and from another seed. In rev-vdW-DF2 its top was over 0.1 eV lower (about 14% of a typical barrier) in 24, and that much higher in 11. Only 10 of the lower ones were converged saddles that lead to the products, and those were at most 0.5 eV lower.", "As a test of the program alone, VASP made r²SCAN+rVV10 single points on the same structures for 1099 steps of smaller fragments without spin. Its barriers differed from our DFT code's by a mean 0.004 eV (0.6% of their mean size), and by at most 0.03."], "outcome": "The top is a saddle that was converged on DFT's forces, with a negative curvature along its mode. DFT relaxations from its two sides gave the structures before and after it. Those could stop at 0.05 eV/Å, so either may be a shelf and no true minimum.", "top_above_the_reactants_eV": {"rev-vdW-DF2": 0.51, "r²SCAN+rVV10": 0.67, "optB88-vdW": 0.32, "RPBE": -0.03, "range": "0.70 eV, 183% of their mean size (0.35 eV without RPBE)"}, "reaction_energy_eV": {"rev-vdW-DF2": -1.09, "r²SCAN+rVV10": -1.11, "optB88-vdW": -1.11, "RPBE": -1.63, "range": "0.54 eV, 44% of their mean size (0.02 eV without RPBE)", "signs": "agree"}, "rates": {"about": "By transition-state theory, at kT/h over the highest in free energy of the top and the two sides, with no tunnelling, diffusion or count of equivalent paths. Where two fragments meet, a constant is per site, and is to be multiplied by both coverages. The adsorbate's atoms vibrate harmonically on a rigid slab, with imaginary modes and those under 50 cm⁻¹ raised to that, which understates the entropy of what is loosely bound.", "°C": [200, 300, 400], "forward": {"rev-vdW-DF2_zero_point_change_to_the_top_eV": -0.02, "rev-vdW-DF2_prefactor_over_the_top_at_300_°C_per_s": "1.2e+14", "log10_rate_constant_per_s": {"rev-vdW-DF2": [8.9, 9.8, 10.5], "r²SCAN+rVV10": [7.1, 8.4, 9.3], "optB88-vdW": [10.8, 11.5, 11.9], "RPBE": [13.0, 13.1, 13.1], "range": [5.9, 4.7, 3.8], "range_without_RPBE": [3.7, 3.1, 2.6]}}, "backward": {"rev-vdW-DF2_zero_point_change_to_the_top_eV": -0.07, "rev-vdW-DF2_prefactor_over_the_top_at_300_°C_per_s": "2.1e+12", "log10_rate_constant_per_s": {"rev-vdW-DF2": [-3.9, -1.1, 0.9], "r²SCAN+rVV10": [-5.9, -2.7, -0.5], "optB88-vdW": [-2.2, 0.3, 2.1], "RPBE": [-5.6, -2.6, -0.5], "range": [3.7, 3.0, 2.6], "range_without_RPBE": [3.7, 3.0, 2.6]}}}, "in_rev-vdW-DF2": {"apart": {"Ni(cyclo[C(CHCH3)CHCHCHCH])(EtCp)*": "Ni to 3 Si; C to 1 Si (×4); C to 1 Ni (×2)", "Ni(EtCp)*": "Ni to 1 Ni and 3 Si", "cyclo[C(CHCH3)CHCHCHCH]*": "C to 1 Si (×2)"}, "along_the_path": {"before": {"eV_against_the_top_on_the_structures_mesh": -0.15, "parting_Ni1–C25_Å": 2.24, "bonded": "Ni to 2 Ni and 1 Si; C to 1 Si (×3)"}, "top": {"eV_against_the_top_on_the_structures_mesh": 0.0, "parting_Ni1–C25_Å": 2.87, "bonded": "Ni to 1 Ni and 1 Si; C to 1 Si (×3)"}, "after": {"eV_against_the_top_on_the_structures_mesh": -1.21, "parting_Ni1–C25_Å": 4.83, "bonded": "Ni to 3 Ni and 3 Si; C to 1 Si (×3)"}}, "at_the_top": {"bonds_to_the_slab_Å": {"Ni1–Si(s)": [2.16], "Ni1–Ni(s)": [2.39], "C16–Si(s)": [1.97], "C22–Si(s)": [2.0], "C31–Si(s)": [1.97]}, "own_bonds_Å": {"C2–C6": 1.52, "C6–C9": 1.49, "C9–C10": 1.36, "Ni1–C12": 2.01, "C10–C12": 1.46, "Ni1–C14": 2.04, "C12–C14": 1.42, "C9–C16": 1.51, "C14–C16": 1.52, "C18–C22": 1.53, "C22–C24": 1.48, "C24–C25": 1.39, "C25–C27": 1.44, "C27–C29": 1.37, "C24–C31": 1.49, "C29–C31": 1.48}, "bader_charge_e": -1.77, "bader_charges_e": {"Ni1": 0.07, "C2": 0.03, "C6": 0.04, "C9": -0.03, "C10": -0.04, "C12": -0.14, "C14": -0.11, "C16": -0.58, "C18": 0.02, "C22": -0.5, "C24": -0.04, "C25": -0.08, "C27": -0.03, "C29": -0.07, "C31": -0.56}, "work_function_eV": {"clean": 4.92, "with_it": 4.22}, "d_band_centre_of_the_bonded_atoms_when_clean_eV": -2.01, "largest_move_of_a_slab_atom_Å": 0.23, "wavenumbers_cm-1": "62i 43 57 67 77 93 106 124 128 143 192 206 218 228 232 234 237 266 273 317 336 389 431 438 495 561 583 610 629 631 668 714 736 752 764 768 809 831 859 868 884 887 889 932 933 967 972 977 986 997 1015 1035 1041 1048 1053 1067 1084 1109 1133 1184 1211 1218 1229 1235 1296 1304 1335 1345 1357 1359 1362 1376 1416 1425 1429 1442 1450 1505 1546 2706 2860 2890 2902 2929 2942 2963 2970 2980 3000 3020 3041 3063 3090 3109 3115 3128", "structure_Å": "Ni1 0.00 0.00 1.61; C2 0.14 -5.02 3.64; H3 0.21 -6.11 3.60; H4 0.12 -4.72 4.70; H5 -0.83 -4.73 3.19; C6 1.30 -4.37 2.89; H7 1.31 -4.77 1.85; H8 2.27 -4.71 3.31; C9 1.27 -2.88 2.85; C10 0.48 -2.05 3.58; H11 -0.28 -2.36 4.29; C12 0.83 -0.66 3.32; H13 0.65 0.15 4.03; C14 1.81 -0.63 2.30; H15 2.52 0.18 2.14; C16 2.20 -2.06 1.99; H17 3.25 -2.21 2.32; C18 -1.42 3.18 2.74; H19 -1.04 4.16 2.41; H20 -1.72 3.27 3.80; H21 -0.57 2.48 2.68; C22 -2.59 2.73 1.88; H23 -3.38 3.50 1.86; C24 -3.16 1.42 2.27; C25 -2.51 0.40 2.94; H26 -1.51 0.47 3.39; C27 -3.40 -0.72 3.13; H28 -3.14 -1.65 3.63; C29 -4.62 -0.41 2.59; H30 -5.52 -1.02 2.61; C31 -4.52 0.92 1.93; H32 -5.36 1.62 2.03; Si(s) -0.41 -0.95 -0.29; Ni(s) -0.01 1.46 -0.28; Si(s) 2.40 -2.54 0.09; Si(s) -2.05 2.50 -0.03; Si(s) -4.49 0.42 0.02"}}, "notes": ["Whatever has over nine atoms other than H is in a wider cell than the rest. Each energy is taken against its own cell's clean slab."], "run_times": ["a search for a fragment's poses with the learned potential PET-MAD (152 atoms): 2,570 s on 16 vCPUs (AMD EPYC).", "a search for a step's saddles with the learned potential PET-MAD, 2 runs (152 atoms): 3,372 to 6,609 s each on 16 vCPUs (AMD EPYC, Intel Xeon).", "rev-vdW-DF2 search for a saddle and its ends in our DFT code, with the learned potential PET-MAD choosing the steps, 2 runs (152 atoms): 2,522 to 5,386 s each on 16 vCPUs (AMD EPYC, Intel Xeon).", "rev-vdW-DF2 relaxation of a slab in our DFT code (120 atoms): 55 s on 16 vCPUs (AMD EPYC).", "rev-vdW-DF2 single point on a slab in our DFT code, with a search for lower electronic states, 3 runs (120 to 152 atoms): 33 to 701 s each on 16 vCPUs (AMD EPYC, Intel Xeon).", "r²SCAN+rVV10 single point on a slab in our DFT code, with a search for lower electronic states, 2 runs (120 to 152 atoms): 370 to 414 s each on 16 vCPUs (AMD EPYC).", "optB88-vdW single point on a slab in our DFT code, with a search for lower electronic states, 2 runs (120 to 152 atoms): 115 to 119 s each on 16 vCPUs (AMD EPYC).", "RPBE single point on a slab in our DFT code, with a search for lower electronic states, 2 runs (120 to 152 atoms): 73 to 98 s each on 16 vCPUs (AMD EPYC).", "searches for saddles and their ends with a learned potential, and not DFT (152 atoms): 30 s on one shared H100.", "rev-vdW-DF2 relaxation of a held top in our DFT code, with the learned potential PET-MAD choosing the steps (152 atoms): 120 s on 16 vCPUs (AMD EPYC).", "rev-vdW-DF2 force constants of an adsorbate by finite differences in our DFT code, 6 runs (152 atoms): 1,136 to 1,441 s each on 16 vCPUs (AMD EPYC)."]}